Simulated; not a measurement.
{"formula": "Ba2Pt", "space_group": "Fm-3m", "property": "optical response and colour of a metal", "method": {"name": "r²SCAN", "program": "dft", "known_error": "In our tests on 21 metals, its reflectance near 633 nm missed the measured one by 4 percentage points in the median, but by 19 to 28 in copper, TiN and AuAl₂, and in an earlier test by 38 in VN."}, "notes": ["The spectrum is that of independent particles, without local fields or spin–orbit coupling. The free electrons' damping isn't calculated, but taken as 0.1 eV. The transitions between bands are smeared by 0.1 eV, and their lifetimes, which would smooth peaks and dips, are left out.", "A reflectance is a flat surface's at normal incidence, and the colour is that of its mirror reflection in daylight. They and ε are means over polarisations. The film is free-standing and has that mean ε, and the sunlight is AM1.5G. The sphere is far smaller than the wavelength, and a value for a range is a mean over photon energy. The dip is the lowest clear local minimum from 390 to 750 nm, and its place is only rough.", "The lowest plasmon is taken as the first energy at which ε₁ rises through zero with an ε₂ under 2, or under 5 if that zero is sharp. The strongest peak of energy loss can lie far higher."], "values": {"unscreened_plasma_energy_of_free_electrons_eV": 3.42, "lowest_plasmon_eV": 2.31, "interband_onset_eV": null, "width_of_clear_window_above_plasmon_eV": 0.0, "reflectance_percent": {"450 nm": 19, "550 nm": 28, "633 nm": 60, "650 nm": 61}, "permittivity_at_633_nm": {"ε1": -4.3, "ε2": 3.8}, "dip_in_reflectance": {"wavelength_nm": 500, "reflectance_percent": 7}, "interband_ε2": {"0.5 eV": 5.8, "0.75 eV": 30, "1 eV": 40, "1.25 eV": 24, "1.5 eV": 8.8, "2 eV": 3.2, "3 eV": 4.5, "5 eV": 4.6}, "plasmonic_quality_−ε1/ε2_at_633_nm": 1.1, "colour_CIELAB": {"L*": 64, "a*": 32, "b*": 28, "C*": 43}, "sunlight_absorbed_by_an_opaque_piece_percent": 48, "daylight_through_a_10_nm_film_percent": 78, "absorption_of_a_small_sphere_in_water_um2_per_um3": {"400 to 700 nm": 29, "700 to 1350 nm": 8.3}, "mean_interband_ε2_from_800_to_2500_nm": 25}, "structure": {"cell": {"a": 7.66}, "sites": [["Ba", "8c", 0.25, 0.25, 0.25], ["Pt", "4a", 0, 0, 0]], "relaxed_in": "r²SCAN", "starting_structure": "a calculated one from the Alexandria database"}, "ground_state": {"method": "r²SCAN", "program": "dft", "energy_above_hull_meV_per_atom": 36, "magnetic_order": "none"}, "notes_on_the_results": {"notes": ["The mean ε₁ first rises through zero at 0.55 eV, but with an ε₂ of 16 that is too damped to count as a plasmon. The lowest zero that is sharp, or has little loss, is the plasmon at 2.31 eV.", "Up to 8 eV, the mean ε₂ of the transitions between bands has local peaks of 40 at 1.0 eV, 11 at 4.1 eV and 4.3 at 6.1 eV. It is already over 1 at 0.3 eV, the lowest energy that is looked at, so no onset is given. It is over 1 at the plasmon, so no clear window, in which it would stay under 1, opens there.", "Between 0.5 and 5 eV, a small sphere of it in water absorbs with its most prominent peak at 2.09 eV, where its cross-section for each volume is 79 μm² per μm³ and ε is −2.7 + 2.6i. By 5 eV that cross-section has risen further, to 114. The sphere's plasmon needs ε₁ near −3.5 and a small ε₂.", "The remaining notes are on the crystal's structure and ground state.", "The crystal lies 36 meV per atom above another structure of this formula, one from Alexandria in space group R-3m."]}, "run_times": {"this_property": ["r²SCAN single point with independent-particle optics (3 atoms, 8×8×8 k-mesh, 67 bands, k·p interpolation between the k-points): 12 s on 4 vCPUs (AMD EPYC)."]}}